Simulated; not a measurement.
{"formula": "Sr2Cu3AgGe4", "space_group": "P-4m2", "property": "Bader charges", "method": {"name": "r²SCAN, with Bader's analysis of the density", "program": "our DFT code", "known_error": "In our tests on over 100 crystals, our DFT code's and VASP's mean charges of an element differed by 0.01 e in the median, and by about 0.3 e at most, in perchlorates, where our DFT code's match a calculation with all the electrons."}, "notes": ["Sites are numbered by element in the order of the structure's list, and are given only where an element's atoms differ by 0.05 e or more.", "A Bader charge is not an oxidation state: in a salt it's usually smaller, and in an alloy it also counts how the atoms share the space.", "Our own script averages the atoms' charges, and gives any maximum of the density on a bond between two like atoms of a non-metal or metalloid to those atoms.", "Electrons between the atoms, as in an electride, count as an atom's unless the density has a maximum there."], "values": {"mean_charges_e": {"Sr": 1.38, "Cu": -0.24, "Ag": -0.36, "Ge": -0.42}, "charges_of_unlike_sites_e": {"Cu1": -0.12, "Cu2": -0.31, "Ge1": -0.32, "Ge2": -0.32, "Ge3": -0.52}, "mean_basin_volumes_Å3": {"Sr": 18.1, "Cu": 16.3, "Ag": 20.4, "Ge": 21.6}}, "structure": {"cell": {"a": 4.309, "c": 10.329}, "sites": [["Sr", "2g", 0, 0.5, 0.252], ["Cu", "1a", 0, 0, 0], ["Cu", "2g", 0, 0.5, 0.6239], ["Ag", "1b", 0.5, 0.5, 0], ["Ge", "1c", 0.5, 0.5, 0.5], ["Ge", "1d", 0, 0, 0.5], ["Ge", "2g", 0, 0.5, 0.8623]], "relaxed_in": "r²SCAN", "starting_structure": "a calculated one from the Alexandria database"}, "ground_state": {"method": "r²SCAN", "program": "our DFT code", "energy_above_hull_meV_per_atom": 63, "magnetic_order": "none"}, "run_times": {"this_property": ["Our DFT code, r²SCAN single point with Bader charges (10 atoms, 486 k-points): 41 s on 4 vCPUs (AMD EPYC)."]}}